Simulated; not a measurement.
{"material": "amorphous Si₈₉Al₁₁ oxynitride with 85% N", "nominal_atomic_percent": {"Al": 4.65, "N": 49.06, "O": 8.66, "Si": 37.63}, "how_its_cells_were_made": "The learned potential PET-MAD-S 1.6 cooled 6 melts of about 103 atoms (starting temperature 3700 to 4200 K) at 81 to 92 K/ps, with its pressure corrected to DFT's, to 45% of their starting temperature, and then to 300 K in a few ps. VASP, in r²SCAN+rVV10 without spin, then relaxed each glass's atoms and volume at 0 K. Springs kept the hot anions from pairing. So fast a quench leaves more disorder than a real glass has, and the composition may really crystallise or unmix.", "cell": "Number 3 of 6. One cell's values scatter about the glass's.", "atoms_in_the_cell": {"Al": 4, "N": 50, "O": 9, "Si": 39}, "structure": {"method": "A learned potential's quench, last relaxed in r²SCAN+rVV10 by our DFT code.", "cubic_cell_side_angstrom": 10.492, "positions_angstrom": {"Al": [[7.09, 0.79, 2.13], [8.08, 6.24, 3.45], [3.97, 1.3, 1.36], [6.34, 7.57, 6.06]], "N": [[0.28, 1.77, 8.74], [7.09, 6.6, 10.43], [2.36, 5.02, 0.43], [0.67, 6.59, 3.62], [1.35, 6.48, 6.02], [6.37, 2.31, 8.7], [4.95, 10.13, 8.1], [6.29, 9.31, 5.92], [7.73, 8.06, 3.89], [3.78, 4.13, 5.62], [6.24, 6.46, 2.43], [3.61, 6.69, 9.57], [9.01, 5.52, 5.13], [5.25, 3.97, 3.59], [3.91, 10.37, 5.22], [8.67, 2.71, 6.98], [3.23, 10.21, 2.23], [10.04, 3.01, 4.74], [2.42, 2.27, 0.58], [7.56, 4.24, 1.65], [5.63, 1.87, 1.85], [1.51, 7.76, 1.14], [9.94, 8.3, 5.34], [4.96, 8.32, 3.42], [7.63, 2.07, 3.44], [5.83, 7.17, 7.84], [3.03, 8.26, 7.3], [8.66, 6.85, 8.14], [4.07, 3.96, 8.48], [6.66, 1.1, 6.32], [8.8, 9.8, 7.38], [5.8, 6.16, 5.09], [0.05, 3.66, 1.7], [10.14, 4.44, 7.64], [10.21, 9.19, 2.73], [1.22, 0.03, 6.3], [2.39, 0.7, 8.77], [2.14, 3.46, 3.09], [3.38, 5.95, 3.67], [9.0, 8.53, 10.18], [9.15, 6.79, 1.99], [8.85, 0.09, 4.87], [9.56, 5.51, 10.31], [0.34, 8.54, 7.84], [8.73, 0.59, 1.17], [0.94, 0.02, 0.64], [5.24, 4.54, 0.15], [2.48, 8.52, 4.5], [6.81, 9.46, 1.57], [1.1, 6.43, 8.9]], "O": [[4.65, 0.74, 10.22], [7.2, 10.38, 9.57], [10.42, 1.37, 3.07], [6.88, 4.78, 8.53], [3.17, 9.18, 10.22], [4.35, 1.76, 6.87], [6.46, 3.77, 6.22], [8.92, 3.1, 9.92], [1.96, 2.69, 6.89]], "Si": [[1.98, 6.63, 10.36], [5.16, 0.23, 6.38], [10.2, 0.16, 1.81], [0.46, 3.04, 3.28], [3.53, 3.13, 6.99], [1.43, 1.28, 7.51], [7.01, 2.5, 7.07], [6.51, 8.28, 2.69], [9.43, 4.06, 6.05], [9.24, 8.49, 8.46], [10.33, 6.64, 5.16], [6.46, 3.09, 2.67], [2.62, 9.48, 5.92], [9.6, 2.96, 8.43], [8.0, 9.77, 0.36], [3.68, 10.31, 9.18], [7.07, 6.38, 8.72], [9.13, 4.08, 0.74], [10.3, 9.5, 6.52], [10.0, 5.75, 8.68], [1.79, 3.68, 1.31], [4.96, 6.62, 3.65], [9.05, 1.66, 4.21], [1.39, 1.3, 10.04], [2.13, 6.87, 4.45], [7.66, 10.24, 6.17], [5.44, 4.51, 5.26], [0.18, 7.54, 2.3], [1.51, 7.36, 7.52], [9.12, 9.05, 4.07], [3.72, 9.45, 3.71], [4.27, 7.59, 8.28], [3.74, 4.97, 9.87], [5.7, 3.8, 9.12], [2.21, 9.39, 1.07], [5.93, 0.72, 9.11], [8.73, 6.93, 0.38], [6.43, 5.45, 1.01], [3.47, 4.2, 3.92]]}}, "density": {"method": "The volume that VASP's r²SCAN+rVV10 gave after the learned potential's quench.", "known_error": "It was 4% from the measured density (root mean square) in 45 oxide glasses and dense films.", "g_per_cm3": 2.94}, "thermal_conductivity": {"method": "Calculated by the harmonic theory of Allen and Feldman, in r²SCAN+rVV10 without spin, by our plane-wave PAW DFT code. That relaxed the cell's atoms again at its volume, to 0.003 eV/Å, and found its force constants by perturbation theory, at 500 eV and Γ. They were interpolated to 4×4×4 wavevectors, with the long-ranged forces of the Born charges. A mode's diffusivity sums its couplings to the others by the heat flux, and we gave that sum's delta function a Gaussian's standard deviation of 1.8 meV, which is four spacings of the lower half of the modes. The modes have Bose–Einstein statistics, and the structure is frozen at every temperature. Anharmonicity, the long free paths of sound waves, any electrons' heat and a film's interfaces are left out.", "known_error": "It usually reads low, and it failed its check on films. For about 55 bulk oxide glasses at room temperature, it gave a median 0.8 of the measured value, and 0.65 to 1.1 for eight in ten. About a quarter of those were measured as diffusivities, which we multiplied by our own heat capacities. For 19 oxide and nitride films the median was 0.8 too, but that range was 0.5 to 1.6, and it predicted the changes between one laboratory's films no better than assuming none. In–Zn and In–Ga–Zn oxides read 0.45 to 0.75, and no oxide of Hf or Zr could be checked. Other temperatures are nearly unchecked, and the cold values can be much lower still, as Si₃N₄'s was at 100 K.", "cautions": ["Some of these results are doubtful; see the notes after them."], "at_300_k_w_per_m_k": 1.36, "along_x_y_and_z_at_300_k_w_per_m_k": [1.39, 1.31, 1.37], "by_temperature_w_per_m_k": {"100 K": 0.488, "150 K": 0.795, "200 K": 1.04, "250 K": 1.22, "300 K": 1.36, "400 K": 1.55, "500 K": 1.66, "600 K": 1.74}, "notes_on_the_results": {"cautions": ["In this cell, halving or doubling the Gaussian changes the value at 100 K by 13%."]}}, "dielectric_response": {"method": "Perturbation theory in r²SCAN+rVV10 by our DFT code, on a shifted 2×2×2 mesh, with the ions' part from the harmonic modes at Γ. One soft mode can dominate that part in a cell.", "known_error": "These weren't themselves checked against measurements. In 356 oxide cells both constants were a median 2% above those of a method in VASP, whose static constant erred by about 25% against measured oxides. That one was 1.6 to 1.8 times too high for five of nine films with much La or Zr, and only 0.4 to 0.6 of the four highest measured constants, those of Nb₂O₅, SrTa₂O₆, LaLuO₃ and a bismuth borate.", "electronic_dielectric_constant": 3.86, "static_dielectric_constant": 8.58, "mean_born_charges_e": {"Al": 2.79, "N": -2.38, "O": -2.07, "Si": 3.25}}, "run_times": ["r²SCAN+rVV10 relaxation, perturbation theory with a field and Allen–Feldman sums in our DFT code (102 atoms): 432 s on 16 vCPUs (AMD EPYC)."]}